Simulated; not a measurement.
{"formula": "Cs2Dy2NpS6", "space_group": "C2/m", "property": "Mössbauer parameters", "of": {"nucleus": "237Np"}, "method": {"name": "r²SCAN+rVV10", "program": "our DFT code", "known_error": "In our tests its isomer shifts missed 6 measured ones by 6 mm/s on average, of a range of 92."}, "notes": ["The parameters are for atoms at rest. They are calculated with harder PAW data than usual. Velocities are for the γ ray of 59.54 keV. The coupling is eQVzz, for the ground level's tabulated quadrupole moment Q of +3886 mb (Stone, IAEA, INDC(NDS)-0833, 2021).", "Spin–orbit coupling is left out, which can move the gradients at and beside Np. In our tests it moved some heavy elements' by next to nothing, and Bi's in Bi₂Se₃ by over half.", "The gradients are those of the magnetic state, whose order, uneven filling of the orbitals or slight distortion can give a site a gradient or an asymmetry that the structure's symmetry forbids.", "The remaining notes are on the crystal's structure and ground state.", "Dy is calculated as trivalent, with its 4f electrons held in the core, so their moment and levels are left out. Its PAW file is pslibrary's, regenerated with an added f projector that was set by agreement with VASP.", "A partly filled 5f shell has several states in r²SCAN, and a calculation can end in one that is up to 0.1 eV per atom above the lowest, with another gap and another ranking of the magnetic orders.", "The ground state's moments on neptunium are the spins alone, without the orbital moments that spin–orbit coupling brings. The real moments on neptunium, and their order, may be quite different, or they may vanish.", "r²SCAN puts the filled 5f levels of neptunium too high and the empty ones too low, so the real gap may be much wider than r²SCAN's.", "With spin–orbit coupling a gap in r²SCAN+rVV10 is usually too narrow, so it needn't be nearer the real one than the gap without.", "The ground state's values with spin–orbit coupling are our DFT code's without it, plus the changes that VASP finds in r²SCAN, since our DFT code can't add it with our PAW files that hold 4f electrons in the core.", "r²SCAN+rVV10 can choose the wrong magnetic order, or give one to a crystal that really has none."], "caution": "The crystal's structure or ground state is in some doubt; see the notes after the results.", "values": {"sites": {"Np": {"isomer_shift_mm_per_s": -4, "quadrupole_coupling_mm_per_s": null}}}, "structure": {"cell": {"a": 6.935, "b": 12.01, "c": 8.503, "beta": 106.14}, "sites": [["Cs", "4g", 0, 0.1686, 0], ["Dy", "4h", 0, 0.3335, 0.5], ["Np", "2c", 0, 0, 0.5], ["S", "4i", 0.2676, 0, 0.3216], ["S", "8j", 0.225, 0.1648, 0.6786]], "relaxed_in": "r²SCAN+rVV10", "starting_structure": "a calculated one from the Alexandria database"}, "ground_state": {"method": "r²SCAN+rVV10", "program": "our DFT code", "energy_above_hull_meV_per_atom": 0, "magnetic_order_without_4f_moments": "antiferromagnetic", "kind_of_order_is_decided_in_this_method": false}, "notes_on_the_results": {"notes": ["At Np the calculation gives a quadrupole coupling eQVzz of +28.23 mm/s, from Vzz = +14.4 at 61° to its shortest bond (to S) and η = 0.09, with Vzz in 10²¹ V/m².", "No quadrupole coupling is given as a value, since the f shell may be partly filled, and this calculation can't be relied on for which of its orbitals are filled.", "No hyperfine field is given, since at Np it usually comes mostly from the 5f electrons' orbital moment, which needs spin–orbit coupling.", "The isomer shift is against NpAl₂, from the density at the nucleus by a straight line that is fitted to the measured shifts of 6 sites. So few sites, of which only one is in a metal, make the known error itself unsure. The one of Np(VI) was missed by 16 mm/s when it was left out of the fit. We haven't compared this nucleus's calculated couplings with measured ones. Any hyperfine field from the 4f moments of Dy is left out.", "The remaining notes are on the crystal's structure and ground state.", "The magnetic order is undecided, since the lowest states are too close to rank with confidence.", "The gap depends on the order: in r²SCAN+rVV10 and on the same k-points, another state, with a net moment of 3.0 μB per formula unit, has a gap that is 0.10 eV narrower.", "The ground state's band edges weren't searched for again with spin–orbit coupling, so its gap with that may be too wide."]}, "run_times": {"this_property": ["Our DFT code, r²SCAN+rVV10 single point with electric field gradients (22 atoms, 64 k-points, spin-polarised, 800 eV cutoff): 9.6 min on 16 vCPUs (Intel Xeon)."]}}